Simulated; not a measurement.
{"guest": "Hf", "face": "Mo(111)", "about": "Hf in place of Mo, from the face inwards. That bears on whether it gathers at the face of a growing film of Mo, or is buried in it. The face was cut from the crystal with a = 3.15 Å.", "method": "Plane-wave PAW DFT in VASP 6.6.1, with its usual datasets at 450 eV. rev-vdW-DF2 made the structures, from the proposals of the learned potential PET-MAD. RPBE, BEEF-vdW and r²SCAN+rVV10 are single points on those, with all lengths scaled to each one's own lattice. The face is an ideal one, in a small cell with no other defect, and energies are electronic unless they say otherwise. The slab is Mo36, 9.7 Å thick with its lowest 9 atoms held, in a cell of 0.52 nm² by 23.5 Å. Its k-mesh is 3×3 for structures and 5×5 for energies, which are extrapolated from a Gaussian smearing of 0.2 eV, and have a dipole correction. The slab's runs have no spin, and each state was tested for a magnet from one start in rev-vdW-DF2. As the clean slab relaxed, an atom moved by 0.34 Å from the ideal cut. Against rev-vdW-DF2's, lengths are +0.9% in RPBE, +0.6% in BEEF-vdW, +0.0% in r²SCAN+rVV10. The guest is counted from solid Hf, and the atom that it replaces from solid Mo.", "search": "One Mo atom was replaced in each of 4 of its planes. At each site, PET-MAD relaxed 32 starts up to 1.5 Å off the site, and DFT the lowest one or two that stayed within 2.4 Å of it and left the other atoms on theirs. Any structure in which whole planes of the film had slid was set aside, even if lower, since these values are for the unfaulted film. The guest may be lower between the atoms, on top of the face, or where a neighbour has filled the site, none of which is sought here, and nor is any barrier.", "known_errors": ["Our check against measurements, mostly quoted ones, had only lone atoms in pure metals, with no halogen and only two on a lattice site. It added the interstitials' zero-point energies. For the deepest H's energy against the enthalpy of solution in the bulk, in 14 cases (H), rev-vdW-DF2 was off by a mean 0.11 eV (24% of their mean size), and by 21% in the changes between them, which met our mark. The first figure is 42% in RPBE, 52% in BEEF-vdW and 23% in r²SCAN+rVV10. For the face's state against the deepest, beside the enthalpy of segregation, in 15 cases (C, S, Si and H), rev-vdW-DF2 was off by a mean 0.29 eV (23% of their mean size), and by 56% in the changes between them, which missed our mark. The first figure is 25% in RPBE, 25% in BEEF-vdW and 30% in r²SCAN+rVV10. Those on a lattice site were off by 0.70 eV (50%) and 0.75 eV (79%), against measurements that we had marked beforehand as weak.", "In random samples, the differences between a case's states and tops moved by a mean 0.01 eV (1% of their mean size) and at most 0.10 eV, in 174 cases, with two more k-points each way in rev-vdW-DF2. Lone atoms' formation energies then moved by a mean 0.01 eV (1% of their mean size) and at most 0.14 eV, in 171 cases. The Bader charges' grid wasn't tested.", "Our DFT code, a second code with its own datasets, differed on the energies between states and tops by a mean 0.02 eV (1% of their mean size) and at most 0.14 eV, in 122 cases, and in r²SCAN+rVV10 by a mean 0.02 eV (1% of their mean size) and at most 0.15 eV, in 122 cases. It didn't repeat the formation energies.", "On lattice sites, a larger slab moved those differences in rev-vdW-DF2 by a mean 0.11 eV (13% of their mean size) and at most 0.53 eV, in 18 cases, and the formation energies by a mean 0.09 eV (5% of their mean size) and at most 0.59 eV, in 20 cases.", "Between the atoms, a larger slab moved those differences in rev-vdW-DF2 by a mean 0.08 eV (4% of their mean size) and at most 0.37 eV, in 9 cases, and the formation energies by a mean 0.05 eV (4% of their mean size) and at most 0.20 eV, in 9 cases.", "With three times the starts, on the same potential, 1 of 119 states and 1 of 15 tops were new or over 0.05 eV lower."], "sites": [{"site_under_the_outermost_atoms_Å": 0.0, "the_guest_lies": "in the site", "formation_energy_eV": {"rev-vdW-DF2": -0.85, "RPBE": -0.72, "BEEF-vdW": -0.72, "r²SCAN+rVV10": -0.82, "range": "0.13 eV, 17% of their mean size", "signs": "agree"}, "energy_over_that_at_5.2_Å_eV": {"rev-vdW-DF2": -0.69, "RPBE": -0.65, "BEEF-vdW": -0.59, "r²SCAN+rVV10": -0.7, "range": "0.11 eV, 17% of their mean size", "signs": "agree"}, "in_rev-vdW-DF2": {"move_off_the_site_Å": 0.27, "height_over_the_clean_face's_outermost_atoms_Å": 0.27, "nearest_neighbours_Å": {"Mo": [2.73, 2.81, 2.81, 2.81, 3.09, 3.09, 3.09]}, "bader_charge_e": 0.8, "largest_move_of_a_film_atom_Å": 0.05, "it_and_its_neighbours_Å": "Hf 0.00 0.00 0.27; Mo 0.00 0.00 -2.46; Mo -2.62 0.00 -0.74; Mo 1.31 -2.27 -0.74; Mo 1.31 2.27 -0.74; Mo -1.27 2.20 -1.48; Mo -1.27 -2.20 -1.48; Mo 2.54 0.00 -1.48"}}, {"site_under_the_outermost_atoms_Å": 0.7, "the_guest_lies": "in the site", "formation_energy_eV": {"rev-vdW-DF2": -0.29, "RPBE": -0.16, "BEEF-vdW": -0.22, "r²SCAN+rVV10": -0.19, "range": "0.13 eV, 60% of their mean size", "signs": "agree"}, "energy_over_that_at_5.2_Å_eV": {"rev-vdW-DF2": -0.13, "RPBE": -0.09, "BEEF-vdW": -0.09, "r²SCAN+rVV10": -0.06, "range": "0.07 eV, of values near zero", "signs": "agree"}, "in_rev-vdW-DF2": {"move_off_the_site_Å": 0.2, "height_over_the_clean_face's_outermost_atoms_Å": -0.53, "nearest_neighbours_Å": {"Mo": [2.75, 2.75, 2.75, 2.83, 2.83, 2.83, 2.84, 3.19, 3.19, 3.19]}, "bader_charge_e": 0.81, "largest_move_of_a_film_atom_Å": 0.2, "it_and_its_neighbours_Å": "Hf 0.00 0.00 -0.53; Mo -2.56 0.00 -1.52; Mo 1.28 -2.22 -1.53; Mo 1.28 2.22 -1.52; Mo -1.38 2.40 0.05; Mo 2.77 0.00 0.05; Mo -1.38 -2.40 0.05; Mo 0.00 0.00 -3.36; Mo 2.57 0.00 -2.42; Mo -1.28 -2.22 -2.42; Mo -1.28 2.22 -2.42"}}, {"site_under_the_outermost_atoms_Å": 2.5, "the_guest_lies": "in the site", "formation_energy_eV": {"rev-vdW-DF2": -0.06, "RPBE": 0.04, "BEEF-vdW": -0.04, "r²SCAN+rVV10": -0.03, "range": "0.10 eV, of values near zero", "signs": "differ"}, "energy_over_that_at_5.2_Å_eV": {"rev-vdW-DF2": 0.1, "RPBE": 0.11, "BEEF-vdW": 0.1, "r²SCAN+rVV10": 0.09, "range": "0.02 eV, of values near zero", "signs": "agree"}, "in_rev-vdW-DF2": {"move_off_the_site_Å": 0.02, "height_over_the_clean_face's_outermost_atoms_Å": -2.47, "nearest_neighbours_Å": {"Mo": [2.61, 2.75, 2.76, 2.76, 2.76, 2.8, 2.8, 2.8, 3.12, 3.12, 3.12, 3.15, 3.15, 3.15]}, "bader_charge_e": 1.03, "largest_move_of_a_film_atom_Å": 0.14, "it_and_its_neighbours_Å": "Hf 0.00 0.00 -2.47; Mo 0.00 0.00 0.14; Mo 0.00 0.00 -5.22; Mo -2.62 0.00 -3.35; Mo 1.31 -2.27 -3.35; Mo 1.31 2.27 -3.35; Mo -1.30 2.25 -1.41; Mo 2.59 0.00 -1.41; Mo -1.30 -2.25 -1.41; Mo 1.28 2.22 -0.68; Mo -2.56 0.00 -0.68; Mo 1.28 -2.22 -0.68; Mo -1.30 2.25 -4.26; Mo 2.59 0.00 -4.26; Mo -1.30 -2.25 -4.26"}}, {"site_under_the_outermost_atoms_Å": 5.2, "the_guest_lies": "in the site", "formation_energy_eV": {"rev-vdW-DF2": -0.16, "RPBE": -0.07, "BEEF-vdW": -0.13, "r²SCAN+rVV10": -0.12, "range": "0.09 eV, 75% of their mean size", "signs": "agree"}, "in_rev-vdW-DF2": {"move_off_the_site_Å": 0.06, "height_over_the_clean_face's_outermost_atoms_Å": -5.14, "nearest_neighbours_Å": {"Mo": [2.7, 2.77, 2.78, 2.78, 2.78, 2.78, 2.78, 2.78, 3.18, 3.18, 3.18, 3.22, 3.22, 3.22]}, "bader_charge_e": 0.99, "largest_move_of_a_film_atom_Å": 0.08, "it_and_its_neighbours_Å": "Hf 0.00 0.00 -5.14; Mo 0.00 0.00 -7.84; Mo 0.00 0.00 -2.37; Mo 2.62 0.00 -4.21; Mo -1.31 2.27 -4.21; Mo -1.31 -2.27 -4.21; Mo 1.30 -2.26 -6.10; Mo 1.30 2.26 -6.10; Mo -2.61 0.00 -6.10; Mo 1.29 2.24 -3.29; Mo 1.29 -2.24 -3.29; Mo -2.59 0.00 -3.29; Mo 2.58 0.00 -7.07; Mo -1.29 2.23 -7.07; Mo -1.29 -2.23 -7.07"}}], "run_times": ["rev-vdW-DF2 single points on a crystal at several volumes in VASP, 2 runs (1 to 2 atoms): 280 to 353 s each on 16 vCPUs (AMD EPYC, Intel Xeon).", "RPBE single points on a crystal at several volumes in VASP, 2 runs (1 to 2 atoms): 25 to 37 s each on 16 vCPUs (AMD EPYC).", "BEEF-vdW single points on a crystal at several volumes in VASP, 2 runs (1 to 2 atoms): 420 to 448 s each on 16 vCPUs (AMD EPYC).", "r²SCAN+rVV10 single points on a crystal at several volumes in VASP, 2 runs (1 to 2 atoms): 94 to 334 s each on 16 vCPUs (AMD EPYC, Intel Xeon).", "a search with the learned potential PET-MAD, 5 runs (36 atoms): 25 to 40 s each on 16 vCPUs (AMD EPYC, Intel Xeon).", "rev-vdW-DF2 relaxation of a slab in VASP, with the learned potential PET-MAD choosing the steps, 6 runs (36 atoms): 427 to 827 s each on 16 vCPUs (AMD EPYC, Intel Xeon).", "rev-vdW-DF2 single point on a slab in VASP, with Bader's charges by critic2, 5 runs (36 atoms): 460 to 610 s each on 16 vCPUs (AMD EPYC, Intel Xeon).", "RPBE, BEEF-vdW and r²SCAN+rVV10 single points on a slab in VASP, 5 runs (36 atoms): 1,402 to 2,860 s each on 16 vCPUs (AMD EPYC, Intel Xeon).", "rev-vdW-DF2 test for spin in VASP, 5 runs (36 atoms): 1,143 to 5,914 s each on 16 vCPUs (AMD EPYC, Intel Xeon)."]}